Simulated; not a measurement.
{"formula": "La5Bi3", "space_group": "P6_3/mcm", "property": "pair of antisites", "of": {"defect": "Bi and La on each other's sites", "ends_as": "another defect, in which an exchanged atom lies far from the site that it was given", "charge": 0}, "method": {"name": "r²SCAN+rVV10 supercell, relaxed in a fixed cell", "program": "dft", "known_error": "It wasn't checked against measurement; in our tests larger cells changed it by up to 0.52 eV, and may change it by more where the two atoms aren't neighbours or leave their sites."}, "notes": ["Two nearby atoms of unlike elements, from among Bi and La, were exchanged in a ferromagnetic supercell of 48 atoms that repeats every 9.7 Å, and all atoms were relaxed in the fixed cell.", "An element's sites are numbered in the order in which the structure lists them.", "The values leave out spin–orbit coupling."], "caution": "The crystal's structure or ground state is in some doubt; see the notes after the results.", "values": {"energy_to_exchange_two_nearby_atoms_eV": 3.08}, "structure": {"cell": {"a": 9.688, "c": 6.7}, "sites": [["La", "4d", "1/3", "2/3", 0], ["La", "6g", 0.2522, 0, 0.25], ["Bi", "6g", 0.6156, 0, 0.25]], "relaxed_in": "r²SCAN+rVV10", "starting_structure": "a calculated one from the Materials Project"}, "ground_state": {"method": "r²SCAN+rVV10", "program": "dft", "energy_above_hull_meV_per_atom": 12, "magnetic_order": "ferromagnetic", "kind_of_order_is_decided_in_this_method": false}, "notes_on_the_results": {"notes": ["The cheapest pair that stays exchanged is Bi–La2 (3.59 Å), whose exchange takes 3.08 eV.", "The exchanged Bi ends 2.3 Å from the site that it was given, so the energy is that of what the swap turns into, and not of a plain pair of antisites. The distances that shorten by 0.4 Å or more, to under 3.6 Å, are 4 Bi–La from 4.19 to 3.17 Å, 1 Bi–La from 5.93 to 3.46 Å and 1 Bi–La from 4.03 to 3.46 Å. One Bi atom moves by 2.3 Å.", "It changes the crystal's net moment by −1.58 μB.", "A learned potential (PET-OMat) gave DFT its first guesses, and found no other low minimum by pushing the atoms around this pair, leaving aside any in which it goes back. Also relaxed: Bi–La1 (3.45 Å), 0.13 eV higher. Bi–La2 (3.28 Å) and Bi–La2 (3.52 Å) don't count, since on relaxing one of the two atoms goes back to its own site.", "The remaining notes are on the crystal's structure and ground state.", "Learned potentials relaxed some other structures of this formula and put them higher, and DFT didn't calculate them, so one may still be lower.", "The magnetic order is undecided, since the lowest states are too close to rank with confidence. DFT often gives a metal weak moments that the real one lacks, so this one's may not be real."]}, "run_times": {"this_property": ["The learned potential PET-OMat, relaxations of a supercell with an antisite pair (48 atoms, 4 defect positions): 32 s on 16 vCPUs (Intel Xeon).", "r²SCAN+rVV10 relaxation in a fixed cell, 6 runs (48 atoms, 18 k-points, spin-polarised): from 6.5 min (8 steps) to 55 min (39 steps) on 16 vCPUs, summing to 2.0 h.", "r²SCAN+rVV10 single point (16 atoms, 324 k-points, spin-polarised): 90 s on 16 vCPUs (Intel Xeon).", "r²SCAN+rVV10 single point, 2 runs (16 atoms, 54 k-points, spin-polarised): 90 s to 2.1 min each on 4 vCPUs (Intel Xeon).", "r²SCAN+rVV10 single point, 2 runs (48 atoms, 108 k-points, spin-polarised): 17 to 44 min each on 32 vCPUs (Intel Xeon).", "Together these used 66 vCPU-hours.", "Its runs, timed or not, include those on the perfect crystal."]}}